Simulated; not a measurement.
{"material": "amorphous Sr₀.₆Ta₀.₄O₁.₆ on monolayer MoS₂", "family": "amorphous insulators on monolayer channels", "design": {"channel": "MoS2", "host": "Sr", "guest": "Ta", "share": 0.4, "nitrogen": 0}, "what": "one periodic stack of amorphous Sr₀.₆Ta₀.₄O₁.₆ and monolayer MoS₂, with two interfaces", "formula": "Mo12Sr24Ta16H8O68S24", "method": "A stack is periodic, with one perfect trigonal prismatic sheet of 12 formula units between the two faces of a film of the insulator. The film was melted and quenched alone by the learned potential PET-MAD, with every mass set to 25 u, and four hydrogens on each face, which extra anions balance (two H₂O in an oxide). Restraints kept it within 21 Å, the anions apart, and each hydrogen on an anion near its face. That potential, with D3's dispersion, laid the sheet on the film and set the stack's height. Then r²SCAN+rVV10 relaxed its atoms for up to about eight steps at Γ, and r²SCAN at one other k-point lined up the sheet and the film's middle by the potentials at their atoms. The insulator's edges are medians over 6 cells of the glass alone, which PET-MAD quenched and r²SCAN relaxed. They are from PBE0 with 1/ε∞ of exact exchange, in one snapshot of PET-MAD's zero-point and 300 K vibrations. The sheet is cut from the 2H crystal, as r²SCAN+rVV10 relaxes that. Its edges are the free sheet's in HSE06, each moved as spin–orbit coupling moves r²SCAN's. The code is our DFT code, but for the crystal, the spin–orbit shifts and the glass's ε∞, which are VASP's.", "check_against_measurements": {"summary": "This method failed its check, against 20 barriers for holes by photoemission on MoS₂ and WS₂ of one or more layers. A change of insulator was 1.31 eV off (root mean square), where 0.5 was allowed and predicting no change gives 1.28. The values were 1.0 eV off, and the worst, one each of TiO₂ and ZnO, 2.5 eV. Three changes of channel on silica were 0.95 eV off, against 0.57. Six conduction edges by internal photoemission were from 0.4 eV too low to 1.4 eV too high. These figures are from before hydrogen was tethered to the anions in the melt. The channel's gap, which the barrier for electrons subtracts, is unchecked, as are the density, the permittivity and the bonds.", "properties": {}}, "caveats": ["The barriers rest on the dipoles of the film's faces, which the potential and the assumed amount of hydrogen set, and the standard errors leave that out. The potential feels no long-range field, and nothing keeps a film unpolarised. So a stack's barriers are for the film's middle, between faces whose own can differ by 2 eV. An insulator that is grown on a sheet may meet it quite differently, and its screening of the sheet's gap isn't included.", "A stack has a gap if r²SCAN gives it over 0.3 eV at its one k-point. The others are averaged in, and the mean is unsound if they are the majority.", "By our own rule, a cell is partly crystallised if its cations' strongest Bragg peak is over half a perfect crystal's. Glassy ones have 0.15 to 0.4 of it, and some lie between.", "The hybrid's gaps of these glasses can miss those of real films by about 2 eV either way. Silica's is 9.9 eV against a measured 8.9 (Afanas'ev and Stesmans, 2000).", "The quick quench leaves defects in some films, such as molecules of water, or silicon with under four anions."], "this_stack": {"electron_barrier_ev": 3.215, "hole_barrier_ev": 0.859, "r2scan_gap_at_one_k_point_ev": 1.185}, "mean_of_all_stacks": {"electron_barrier_ev": 3.399, "hole_barrier_ev": 0.674, "percent_with_a_gap": 100.0}, "partly_crystallised": false, "strongest_bragg_peak_of_the_cations": 0.278, "closest_pair_across_without_hydrogen": {"atoms": "S–O", "angstrom": 2.95}, "hydrogens_on_no_anion": 0, "oxygens_with_two_or_more_hydrogens": 0, "quench_ps": 15.6, "structure_from_learned_potential": {"lattice_angstrom": [[11.0, 0.0, 0.0], [-5.5, 9.526, 0.0], [0.0, 0.0, 26.131]], "sites_fractional": [["Mo", 0.1841, 0.6683, 0.0539], ["S", 0.8521, 0.3358, 0.993], ["S", 0.851, 0.3366, 0.1122], ["Mo", 0.3531, 0.002, 0.0536], ["S", 0.0191, 0.6701, 0.994], ["S", 0.0165, 0.6663, 0.1125], ["Mo", 0.1855, 0.1707, 0.0533], ["S", 0.8523, 0.8368, 0.9953], ["S", 0.8516, 0.8359, 0.114], ["Mo", 0.3517, 0.5029, 0.0535], ["S", 0.0176, 0.1685, 0.994], ["S", 0.0194, 0.1717, 0.113], ["Mo", 0.5174, 0.8345, 0.0542], ["S", 0.1847, 0.5032, 0.9941], ["S", 0.1836, 0.5014, 0.1129], ["Mo", 0.5192, 0.3367, 0.052], ["S", 0.1863, 0.0019, 0.9953], ["S", 0.1859, 0.0039, 0.1123], ["Mo", 0.685, 0.6687, 0.0542], ["S", 0.351, 0.3364, 0.9933], ["S", 0.3542, 0.3375, 0.1119], ["Mo", 0.8521, 0.0032, 0.0543], ["S", 0.5198, 0.6697, 0.9949], ["S", 0.5174, 0.6679, 0.1138], ["Mo", 0.6861, 0.1704, 0.0525], ["S", 0.3512, 0.8345, 0.9945], ["S", 0.3505, 0.835, 0.1137], ["Mo", 0.8511, 0.5016, 0.0526], ["S", 0.5179, 0.168, 0.9931], ["S", 0.5209, 0.1718, 0.1108], ["Mo", 0.0178, 0.8344, 0.0542], ["S", 0.6854, 0.5042, 0.9931], ["S", 0.6847, 0.5008, 0.1124], ["Mo", 0.0173, 0.3358, 0.0531], ["S", 0.6846, 0.0006, 0.9945], ["S", 0.6843, 0.0042, 0.113], ["O", 0.512, 0.9613, 0.8185], ["O", 0.6434, 0.8835, 0.7357], ["Sr", 0.3325, 0.4542, 0.6181], ["O", 0.3285, 0.5483, 0.2384], ["O", 0.5985, 0.0138, 0.353], ["O", 0.7927, 0.06, 0.4796], ["O", 0.1994, 0.4412, 0.8065], ["O", 0.2325, 0.2099, 0.228], ["Ta", 0.731, 0.4772, 0.3619], ["Ta", 0.0937, 0.1765, 0.6908], ["Sr", 0.2309, 0.475, 0.3824], ["Ta", 0.4614, 0.1019, 0.8255], ["O", 0.4733, 0.0883, 0.5874], ["O", 0.1431, 0.8187, 0.5692], ["Ta", 0.4126, 0.9778, 0.3509], ["Ta", 0.64, 0.6142, 0.527], ["Sr", 0.2557, 0.7328, 0.8572], ["O", 0.8347, 0.2429, 0.2418], ["Sr", 0.0991, 0.3322, 0.2522], ["O", 0.685, 0.296, 0.7037], ["Sr", 0.9507, 0.5612, 0.5767], ["Ta", 0.4903, 0.6548, 0.2746], ["O", 0.0233, 0.0011, 0.5069], ["O", 0.1484, 0.3758, 0.6913], ["O", 0.7221, 0.7204, 0.6911], ["O", 0.4378, 0.7008, 0.8889], ["Ta", 0.1754, 0.5077, 0.7475], ["Ta", 0.5462, 0.6178, 0.7273], ["O", 0.7766, 0.7325, 0.8802], ["O", 0.1934, 0.6866, 0.761], ["Sr", 0.6091, 0.0325, 0.2389], ["Ta", 0.5349, 0.2647, 0.5442], ["O", 0.4124, 0.1432, 0.3593], ["O", 0.076, 0.5909, 0.4833], ["O", 0.5584, 0.4292, 0.4988], ["O", 0.5266, 0.6422, 0.5712], ["O", 0.886, 0.9753, 0.3904], ["O", 0.982, 0.9561, 0.6819], ["O", 0.4789, 0.4455, 0.7], ["Sr", 0.0963, 0.6909, 0.3189], ["Ta", 0.2474, 0.6288, 0.5105], ["Sr", 0.6493, 0.838, 0.8414], ["Sr", 0.9892, 0.915, 0.589], ["O", 0.3486, 0.9026, 0.286], ["O", 0.674, 0.7536, 0.4812], ["O", 0.2051, 0.1754, 0.7408], ["O", 0.5588, 0.4588, 0.3776], ["Sr", 0.4301, 0.2099, 0.6793], ["O", 0.8697, 0.6618, 0.3467], ["O", 0.9434, 0.5895, 0.6675], ["O", 0.4764, 0.1524, 0.2263], ["Sr", 0.1344, 0.1734, 0.8301], ["O", 0.8969, 0.1186, 0.7104], ["O", 0.1782, 0.1859, 0.6292], ["Ta", 0.9602, 0.0703, 0.4546], ["Sr", 0.6113, 0.9009, 0.5483], ["O", 0.0256, 0.703, 0.8602], ["O", 0.0885, 0.9959, 0.8966], ["O", 0.3218, 0.9784, 0.8783], ["O", 0.0627, 0.4602, 0.3254], ["O", 0.9553, 0.1121, 0.3047], ["O", 0.9644, 0.4099, 0.7503], ["Sr", 0.8812, 0.327, 0.4765], ["Sr", 0.2236, 0.9821, 0.2281], ["Sr", 0.4495, 0.3139, 0.2889], ["Sr", 0.8409, 0.7931, 0.2755], ["Ta", 0.0799, 0.0856, 0.346], ["O", 0.447, 0.6724, 0.3424], ["O", 0.2848, 0.8436, 0.3957], ["O", 0.6277, 0.8299, 0.2499], ["Sr", 0.8381, 0.246, 0.3387], ["O", 0.9825, 0.9086, 0.7973], ["O", 0.3361, 0.5674, 0.4668], ["O", 0.7912, 0.3872, 0.4073], ["O", 0.7021, 0.3674, 0.3054], ["O", 0.0982, 0.9538, 0.3083], ["O", 0.6439, 0.2556, 0.8258], ["O", 0.1815, 0.5236, 0.5696], ["Sr", 0.6275, 0.833, 0.402], ["O", 0.3891, 0.0738, 0.7612], ["O", 0.572, 0.6104, 0.7954], ["O", 0.5991, 0.5703, 0.275], ["O", 0.3744, 0.6226, 0.7186], ["O", 0.8105, 0.6694, 0.5587], ["Ta", 0.325, 0.903, 0.6011], ["Sr", 0.6683, 0.4889, 0.8428], ["O", 0.2682, 0.937, 0.6644], ["Ta", 0.7897, 0.9204, 0.6868], ["O", 0.3992, 0.2478, 0.8544], ["O", 0.0511, 0.2639, 0.4404], ["Sr", 0.0597, 0.8148, 0.7298], ["O", 0.482, 0.3427, 0.5958], ["O", 0.232, 0.2715, 0.3392], ["Sr", 0.7666, 0.1601, 0.7757], ["O", 0.407, 0.1446, 0.4939], ["O", 0.0121, 0.7434, 0.2342], ["O", 0.8138, 0.5695, 0.7662], ["O", 0.7291, 0.3281, 0.5439], ["O", 0.7646, 0.9423, 0.6197], ["O", 0.1378, 0.0724, 0.4165], ["O", 0.8716, 0.0938, 0.8445], ["O", 0.3636, 0.8257, 0.5238], ["Ta", 0.8423, 0.4645, 0.7191], ["Sr", 0.3774, 0.2821, 0.4288], ["Ta", 0.966, 0.8316, 0.8619], ["Sr", 0.4156, 0.8693, 0.7218], ["O", 0.4181, 0.8181, 0.6271], ["Sr", 0.194, 0.9167, 0.4727], ["H", 0.8126, 0.3171, 0.2388], ["H", 0.2723, 0.2502, 0.1952], ["H", 0.5154, 0.2178, 0.1984], ["H", 0.9836, 0.6776, 0.2064], ["H", 0.4217, 0.6109, 0.8999], ["H", 0.8664, 0.1312, 0.8773], ["H", 0.2453, 0.9943, 0.8899], ["H", 0.3851, 0.2367, 0.891]]}, "structure_after_r2scan": {"lattice_angstrom": [[11.0, 0.0, 0.0], [-5.5, 9.526, 0.0], [0.0, 0.0, 26.131]], "sites_fractional": [["Mo", 0.2526, 0.6675, 0.0504], ["S", 0.9192, 0.3346, 0.9893], ["S", 0.9183, 0.3338, 0.1092], ["Mo", 0.4191, 0.0005, 0.0506], ["S", 0.0868, 0.668, 0.9904], ["S", 0.0847, 0.6658, 0.1099], ["Mo", 0.2508, 0.1676, 0.0503], ["S", 0.9178, 0.8312, 0.9908], ["S", 0.9176, 0.8346, 0.1099], ["Mo", 0.4184, 0.5012, 0.05], ["S", 0.0857, 0.168, 0.9897], ["S", 0.0828, 0.1666, 0.1093], ["Mo", 0.5846, 0.8334, 0.0497], ["S", 0.252, 0.5013, 0.9901], ["S", 0.2515, 0.5, 0.1099], ["Mo", 0.5853, 0.3334, 0.0499], ["S", 0.2515, 0.0007, 0.9915], ["S", 0.2515, 0.0007, 0.1097], ["Mo", 0.7506, 0.6665, 0.0504], ["S", 0.4181, 0.3337, 0.9904], ["S", 0.4189, 0.3347, 0.1097], ["Mo", 0.9184, 0.0001, 0.0491], ["S", 0.5849, 0.6669, 0.9901], ["S", 0.5842, 0.6674, 0.1101], ["Mo", 0.7526, 0.1675, 0.0489], ["S", 0.4181, 0.8347, 0.9904], ["S", 0.4195, 0.8339, 0.1105], ["Mo", 0.9186, 0.5004, 0.0495], ["S", 0.5838, 0.1662, 0.9897], ["S", 0.5882, 0.1672, 0.1092], ["Mo", 0.0845, 0.8332, 0.0504], ["S", 0.751, 0.5006, 0.9899], ["S", 0.7521, 0.4999, 0.1098], ["Mo", 0.0851, 0.3343, 0.0497], ["S", 0.7512, 0.9993, 0.9892], ["S", 0.7523, 0.0011, 0.109], ["O", 0.4982, 0.9555, 0.8214], ["O", 0.6195, 0.8689, 0.7379], ["Sr", 0.3107, 0.4546, 0.62], ["O", 0.3048, 0.5599, 0.2359], ["O", 0.5764, 0.0224, 0.3521], ["O", 0.7679, 0.0617, 0.4781], ["O", 0.182, 0.4402, 0.8107], ["O", 0.2147, 0.2215, 0.2248], ["Ta", 0.7088, 0.4824, 0.3611], ["Ta", 0.0698, 0.1723, 0.692], ["Sr", 0.2109, 0.4857, 0.3822], ["Ta", 0.4466, 0.0955, 0.8289], ["O", 0.4511, 0.087, 0.5884], ["O", 0.1198, 0.8221, 0.572], ["Ta", 0.3897, 0.9844, 0.3511], ["Ta", 0.6176, 0.6174, 0.5277], ["Sr", 0.2352, 0.7196, 0.8589], ["O", 0.8185, 0.2561, 0.2408], ["Sr", 0.0808, 0.3422, 0.2537], ["O", 0.6632, 0.29, 0.7087], ["Sr", 0.9259, 0.5641, 0.5786], ["Ta", 0.4673, 0.6654, 0.2721], ["O", 0.0018, 0.009, 0.5066], ["O", 0.1257, 0.3716, 0.6946], ["O", 0.7036, 0.7143, 0.6929], ["O", 0.4176, 0.6835, 0.8931], ["Ta", 0.1555, 0.5032, 0.751], ["Ta", 0.5281, 0.6171, 0.7306], ["O", 0.7647, 0.7334, 0.8835], ["O", 0.1701, 0.681, 0.7638], ["Sr", 0.5893, 0.0473, 0.2437], ["Ta", 0.51, 0.2649, 0.5454], ["O", 0.3881, 0.1489, 0.3587], ["O", 0.0518, 0.5936, 0.4862], ["O", 0.5361, 0.431, 0.5004], ["O", 0.503, 0.6435, 0.5718], ["O", 0.8625, 0.9774, 0.3896], ["O", 0.9591, 0.9509, 0.6835], ["O", 0.4577, 0.4459, 0.7019], ["Sr", 0.0748, 0.6991, 0.3182], ["Ta", 0.2227, 0.628, 0.5126], ["Sr", 0.6308, 0.8296, 0.8448], ["Sr", 0.9695, 0.9238, 0.5888], ["O", 0.3275, 0.9139, 0.2855], ["O", 0.6499, 0.7562, 0.4816], ["O", 0.1862, 0.1708, 0.7403], ["O", 0.5369, 0.464, 0.3769], ["Sr", 0.4103, 0.2088, 0.6825], ["O", 0.8467, 0.6665, 0.3447], ["O", 0.9237, 0.58, 0.6705], ["O", 0.4529, 0.1578, 0.2193], ["Sr", 0.1235, 0.167, 0.8302], ["O", 0.873, 0.1107, 0.7131], ["O", 0.1478, 0.1824, 0.6292], ["Ta", 0.9372, 0.0751, 0.4535], ["Sr", 0.5878, 0.9021, 0.5497], ["O", 0.009, 0.6944, 0.8722], ["O", 0.0821, 0.9959, 0.9019], ["O", 0.306, 0.9661, 0.8807], ["O", 0.0417, 0.4692, 0.3248], ["O", 0.9309, 0.1182, 0.3045], ["O", 0.9439, 0.4027, 0.7548], ["Sr", 0.8557, 0.3308, 0.4771], ["Sr", 0.2007, 0.9911, 0.2278], ["Sr", 0.4288, 0.3218, 0.2881], ["Sr", 0.8175, 0.8018, 0.2763], ["Ta", 0.0569, 0.0935, 0.3459], ["O", 0.4261, 0.6826, 0.3403], ["O", 0.2622, 0.8486, 0.3955], ["O", 0.6049, 0.8402, 0.247], ["Sr", 0.8201, 0.256, 0.3395], ["O", 0.9836, 0.9016, 0.8029], ["O", 0.3096, 0.5674, 0.4676], ["O", 0.7697, 0.3943, 0.407], ["O", 0.6773, 0.3691, 0.3053], ["O", 0.0759, 0.9629, 0.3076], ["O", 0.6285, 0.2497, 0.8313], ["O", 0.1578, 0.5216, 0.5714], ["Sr", 0.6045, 0.8392, 0.4026], ["O", 0.3764, 0.0721, 0.7645], ["O", 0.5519, 0.6021, 0.7987], ["O", 0.5737, 0.5783, 0.2724], ["O", 0.3536, 0.6193, 0.7229], ["O", 0.7886, 0.6752, 0.5593], ["Ta", 0.3032, 0.9026, 0.6029], ["Sr", 0.6561, 0.486, 0.8457], ["O", 0.2496, 0.9371, 0.6672], ["Ta", 0.7668, 0.9132, 0.6878], ["O", 0.38, 0.2372, 0.8578], ["O", 0.0233, 0.2675, 0.4372], ["Sr", 0.0365, 0.8072, 0.7291], ["O", 0.4537, 0.3377, 0.5976], ["O", 0.2084, 0.2802, 0.3378], ["Sr", 0.7493, 0.1549, 0.78], ["O", 0.3828, 0.1461, 0.4947], ["O", 0.9889, 0.7526, 0.2323], ["O", 0.8003, 0.5669, 0.77], ["O", 0.7039, 0.328, 0.5452], ["O", 0.7422, 0.9395, 0.621], ["O", 0.1157, 0.079, 0.4158], ["O", 0.8579, 0.0831, 0.8462], ["O", 0.3383, 0.8249, 0.5263], ["Ta", 0.823, 0.4576, 0.7228], ["Sr", 0.3572, 0.2878, 0.4292], ["Ta", 0.9568, 0.8284, 0.8683], ["Sr", 0.3941, 0.8651, 0.7235], ["O", 0.3953, 0.8161, 0.6292], ["Sr", 0.1707, 0.9186, 0.4737], ["H", 0.7973, 0.3314, 0.2387], ["H", 0.2621, 0.2695, 0.1938], ["H", 0.4929, 0.2277, 0.1928], ["H", 0.957, 0.6798, 0.2069], ["H", 0.3969, 0.5879, 0.8895], ["H", 0.857, 0.1192, 0.8797], ["H", 0.2324, 0.9861, 0.8927], ["H", 0.3613, 0.2235, 0.8941]]}, "definitions": "The barrier for holes is the channel's valence edge less the insulator's, and that for electrons is the insulator's conduction edge less the channel's. By our own rule, the glass's valence edge passes over one filled level for every 20 anions, which in oxides usually puts it 0.2 to 0.7 eV under the highest, and with nitrogen can put it further. Its conduction edge passes over up to as many empty levels that are spread over fewer than ten atoms.", "run_times": ["r²SCAN and HSE06 on the channel in our DFT code, 2 runs (3 to 12 atoms): 8 to 30 s each on 16 vCPUs (AMD EPYC, Intel Xeon).", "melt, quench and vibrations of the glass with PET-MAD, 6 runs (104 atoms): 2,223 to 2,954 s each on 4 vCPUs (AMD EPYC).", "r²SCAN relaxation of the glass in our DFT code, 6 runs (104 atoms): 167 to 684 s each on 16 vCPUs (AMD EPYC).", "levels of the glass in our DFT code, once with HSE06 and twice with dielectric-dependent PBE0, 6 runs (104 atoms): 292 to 450 s each on 16 vCPUs (AMD EPYC).", "melt and quench of the film with PET-MAD, 16 runs (116 atoms): 788 to 2,060 s each on 4 vCPUs (AMD EPYC, Intel Xeon).", "relaxation of the sheet on the film with PET-MAD and D3, 16 runs (152 atoms): 304 to 1,054 s each on 4 vCPUs (AMD EPYC, Intel Xeon).", "r²SCAN+rVV10 relaxation of the stack in our DFT code, 16 runs (152 atoms): 74 to 151 s each on 16 vCPUs (AMD EPYC, Intel Xeon)."]}